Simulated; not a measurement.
{"formula": "NaBaBi", "space_group": "P-62m", "property": "Seebeck coefficient against doping and temperature", "of": {"carriers": "electrons"}, "method": {"name": "Boltzmann equation at a constant relaxation time, on r²SCAN's bands with spin–orbit coupling and without rVV10", "program": "The DFT code and BoltzTraP2 26.3.1", "known_error": "In our tests on 18 doped crystals with gaps under 1 eV in r²SCAN, it missed 76 measured coefficients by 24 μV/K in the median, and nine in ten by under 100."}, "notes": ["BoltzTraP2 interpolated the bands from 73 k-points that symmetry leaves distinct, and misses further points near the edges by about 2 meV.", "The undoped values hang on the gap, and the coefficient above all on the assumption that electrons and holes have the same relaxation time. At 300 and 600 K they hold only for a perfect crystal, since a real one's defects can outnumber so few carriers. At 300 K the coefficient can be tens of μV/K off, since the sums count no state over 18 kT from the Fermi level.", "Each mass is that of one parabolic band with as many electrons and the same conductivity or Seebeck coefficient. Those are of the electrons alone, and count the undoped crystal's own among them.", "The values without an axis are for grains of all orientations side by side.", "While one sign of carrier conducts, the coefficient depends on how the relaxation time changes with energy, and not on its length. The second set of values has scattering in proportion to the density of states, which in doped crystals missed measurements by more, nearly always falling short, and sometimes had the wrong sign.", "Doping only moves the Fermi level in the static crystal's bands, which is crude at 10²¹ per cm³. Phonon drag and polarons are left out, and whether the crystal can be so doped or so heated isn't calculated.", "The remaining notes are on the crystal's structure and ground state.", "The ground state's two gaps alone don't show whether spin–orbit coupling has inverted the bands.", "Without spin–orbit coupling, the gap in r²SCAN+rVV10 of a compound of Pb, Bi or Po can be far wider than the real one, as it is in PbTe and Bi₂Te₃.", "With spin–orbit coupling a gap in r²SCAN+rVV10 is usually too narrow, unless the bands are inverted, so it needn't be nearer the real one than the gap without."], "caution": "Some of these results are doubtful; see the notes after them.", "structure": {"cell": {"a": 8.6, "c": 5.125}, "sites": [["Na", "3f", 0.2404, 0, 0], ["Ba", "3g", 0.5811, 0, 0.5], ["Bi", "1b", 0, 0, 0.5], ["Bi", "2c", "1/3", "2/3", 0]], "relaxed_in": "r²SCAN+rVV10", "starting_structure": "a measured one from the Crystallography Open Database"}, "values": {"net_doping_per_cm3": [1e+18, 1e+19, 1e+20, 1e+21], "seebeck_coefficient_microvolt_per_K": {"300 K": [-216, -88, -71, null], "600 K": [-362, -207, -123, null], "900 K": [-326, -297, -166, null]}, "seebeck_coefficient_with_scattering_by_density_of_states_microvolt_per_K": {"300 K": [-151, -4, -15, null], "600 K": [-248, -72, -2, null], "900 K": [-276, -144, -20, null]}, "seebeck_coefficient_by_axis_microvolt_per_K": {"a": {"300 K": [-212, -70, -63, null], "600 K": [-336, -174, -109, null], "900 K": [-348, -267, -151, null]}, "c": {"300 K": [-230, -131, -77, null], "600 K": [-418, -262, -135, null], "900 K": [-298, -337, -179, null]}}, "conductivity_over_relaxation_time_1e18_per_ohm_m_s": {"300 K": [0.21, 1.5, 7.8, null], "600 K": [0.14, 1.1, 7.3, null], "900 K": [0.16, 0.87, 6.4, null]}, "conductivity_over_relaxation_time_by_axis_1e18_per_ohm_m_s": {"a": {"300 K": [0.24, 1.6, 5.4, null], "600 K": [0.14, 1.1, 5.2, null], "900 K": [0.14, 0.74, 4.6, null]}, "c": {"300 K": [0.15, 1.3, 13, null], "600 K": [0.13, 1.3, 12, null], "900 K": [0.22, 1.1, 10, null]}}, "undoped_seebeck_coefficient_microvolt_per_K": {"300 K": -409, "600 K": -262, "900 K": -212}, "undoped_seebeck_coefficient_with_scattering_by_density_of_states_microvolt_per_K": {"300 K": -816, "600 K": -436, "900 K": -290}, "undoped_seebeck_coefficient_by_axis_microvolt_per_K": {"a": {"300 K": -765, "600 K": -411, "900 K": -294}, "c": {"300 K": 183, "600 K": -50, "900 K": -123}}, "undoped_conductivity_over_relaxation_time_1e18_per_ohm_m_s": {"300 K": 1.6e-05, "600 K": 0.0098, "900 K": 0.12}, "undoped_conductivity_over_relaxation_time_by_axis_1e18_per_ohm_m_s": {"a": {"300 K": 1.5e-05, "600 K": 0.0086, "900 K": 0.091}, "c": {"300 K": 1.8e-05, "600 K": 0.012, "900 K": 0.17}}, "undoped_carriers_of_each_sign_per_cm3": {"300 K": 51000000000000.0, "600 K": 5.2e+16, "900 K": 9.4e+17}, "fermi_level_above_the_conduction_band_bottom_eV": {"300 K": [0.01, 0.12, 0.27, null], "600 K": [-0.07, 0.06, 0.24, null], "900 K": [-0.17, -0.02, 0.2, null]}, "conductivity_mass_in_electron_masses": {"300 K": [0.13, 0.19, 0.36, null], "600 K": [0.2, 0.25, 0.39, null], "900 K": [0.3, 0.33, 0.44, null]}, "seebeck_mass_in_electron_masses": {"300 K": [0.11, 0.14, 0.52, null], "600 K": [0.18, 0.24, 0.5, null], "900 K": [0.31, 0.34, 0.51, null]}, "highest_power_factor_over_relaxation_time_1e10_W_per_m_K2_s": {"300 K": 3.9, "600 K": 11, "900 K": 19}, "doping_at_that_power_factor_per_cm3": {"300 K": 1e+20, "600 K": 1e+20, "900 K": 2e+20}, "seebeck_coefficient_at_that_power_factor_microvolt_per_K": {"300 K": -72, "600 K": -108, "900 K": -133}, "with_a_coefficient_of_at_least_100_microvolt_per_K": {"highest_power_factor_over_relaxation_time_1e10_W_per_m_K2_s": {"300 K": 1.1}, "doping_at_that_power_factor_per_cm3": {"300 K": 3e+18}, "seebeck_coefficient_at_that_power_factor_microvolt_per_K": {"300 K": -144}}, "gap_of_these_bands_eV": 0.55}, "ground_state": {"method": "r²SCAN+rVV10", "program": "dft", "energy_above_hull_meV_per_atom": 0, "magnetic_order": "none"}, "notes_on_the_results": {"notes": ["The undoped crystal's own electrons and holes change the coefficient by 10 μV/K or more up to 10¹⁸ per cm³ at 900 K, and the second set's often at heavier doping and lower temperature too. Those values hang on the gap, and on giving electrons and holes the same relaxation time. r²SCAN usually makes a gap too narrow. HSE06 gives these bands a gap of 0.47 eV.", "The bands have a gap of 0.55 eV, against a gap of 0.92 eV without spin–orbit coupling.", "Within 0.3 eV of their bottom, the conduction bands have minima at Γ (one valley) and at Γ (one valley, 0.18 eV higher).", "A null Seebeck coefficient at one doping is where the Fermi level would lie over 0.5 eV beyond the gap, which wasn't calculated.", "The highest power factor is sought among the dopings of 10¹⁷ to 10²¹ per cm³ that give the coefficient the carriers' own sign, and leave the Fermi level within 0.5 eV of the gap. At 300 K its coefficient is under 100 μV/K in size, so the carriers' own conduction of heat would leave a poor thermoelectric."]}, "run_times": {"this_property": ["r²SCAN single point, 2 runs (9 atoms): 10 s (45 k-points) and 18 s (200 k-points) on 4 vCPUs (AMD EPYC).", "r²SCAN single point with band energies (9 atoms, 96 k-points, bands at 72 k-points): 14 s on 16 vCPUs (AMD EPYC).", "r²SCAN single point with band energies (9 atoms, 96 k-points, bands at 3 k-points): 15 s on 4 vCPUs (AMD EPYC).", "r²SCAN+SOC single point with band energies, 4 runs (9 atoms, 96 k-points): from 12 s (bands at 10 k-points) to 44 s (bands at 18 k-points) on 16 vCPUs, summing to 1.8 min.", "BoltzTraP2, band interpolation and Boltzmann transport (9 atoms, 16 bands, 73 irreducible k-points): 15 s on 4 vCPUs (AMD EPYC).", "BoltzTraP2, band interpolation and search for valleys (9 atoms, 16 bands, 73 irreducible k-points): 8 s on 4 vCPUs (AMD EPYC).", "Together these used 36 vCPU-minutes."]}}